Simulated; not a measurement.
{"series": "Core levels of the products of the adsorption of HexSH on the metals, nitrides and oxides that meet in selective deposition", "what_changes": "the surface", "about": "These values are gathered from the members' own records, and the series may have further members that aren't given here. A pair of members is compared in the methods that have both. The methods disagree on it if two put it in opposite orders, each by more than any stated margin, and it's otherwise too close to tell if one is within that margin. Signs are counted likewise. A percentage is null where the mean size is within the margin. Agreement between methods doesn't show that they're right.", "quantities": [{"quantity": "S 2p3/2 binding energy from the Fermi level, in eV", "methods_and_checks": ["Plane-wave PAW DFT in VASP 6.6.1, as the difference of total energies with and without a core hole, corrected on a surface for the hole's periodic images. Each functional takes the same structure, which r²SCAN+rVV10 in our DFT code relaxed, mostly from a learned potential's proposal. Each element's binding energies are tied to one measured line, so the functionals' agreement on their size shows little, and it's their changes between members that test them. The runs have a frozen core, and on our test molecules r²SCAN's 2p shifts of Al, Si, P and S were on average 6 to 7% larger than all-electron PySCF's, by up to 0.6 eV, and some metals' were off by as large a share or more. A small shift whose initial- and final-state parts nearly cancel can be off by a larger one. A member with unlike atoms of an element gives the sort that its note names. Unless the quantity names an element, that atom can be of another element from one member to the next, as the one that binds comes first. Outside metals each face has its own zero, its vacuum level, so a change of binding energy between faces includes that of their potentials, and spectra wouldn't show it as it stands. Members can differ in their site and coverage, and their own records have the known errors."], "members": [{"member": "bare Ru(0001)", "note": "2p3/2 of S in C6H13S, bonded to C, and to 3 Ru of the surface; its sort is unchecked against measurements", "r²SCAN": 162.74, "RPBE": 162.79, "PBEsol": 162.87}, {"member": "bare Mo(110)", "note": "2p3/2 of S in C6H13S, bonded to C, and to 4 Mo of the surface; its sort is unchecked against measurements", "r²SCAN": 162.91, "RPBE": 162.94, "PBEsol": 163.02}, {"member": "Mo(110), with half a layer of O in threefold hollows (2×1)", "note": "2p3/2 of S in C6H13S, bonded to C, and to 3 Mo of the surface; its sort is unchecked against measurements", "r²SCAN": 162.23, "RPBE": 162.31, "PBEsol": 162.41}, {"member": "bare W(110)", "note": "2p3/2 of S in C6H13S, bonded to C, and to 3 W of the surface; its sort is unchecked against measurements", "r²SCAN": 162.92, "RPBE": 162.95, "PBEsol": 163.02}], "agreement": {"margin": 0.1, "all methods": {"on_each_member's_sign": {"agree": 4, "disagree": 0}, "on_each_pair's_order": {"agree": 5, "disagree": 0, "too_close_to_tell": 1}}, "RPBE against r²SCAN": {"on_each_member's_sign": {"agree": 4, "disagree": 0}, "on_each_pair's_order": {"agree": 5, "disagree": 0, "too_close_to_tell": 1}, "mean_difference": 0.0475, "mean_absolute_difference_as_percent_of_the_mean_size": 0.0, "mean_absolute_difference_in_changes_between_members_as_percent_of_their_mean_size": 7.6}, "PBEsol against r²SCAN": {"on_each_member's_sign": {"agree": 4, "disagree": 0}, "on_each_pair's_order": {"agree": 5, "disagree": 0, "too_close_to_tell": 1}, "mean_difference": 0.13, "mean_absolute_difference_as_percent_of_the_mean_size": 0.1, "mean_absolute_difference_in_changes_between_members_as_percent_of_their_mean_size": 11.6}}}, {"quantity": "C 1s binding energy from the Fermi level, in eV", "methods_and_checks": ["Plane-wave PAW DFT in VASP 6.6.1, as the difference of total energies with and without a core hole, corrected on a surface for the hole's periodic images. Each functional takes the same structure, which r²SCAN+rVV10 in our DFT code relaxed, mostly from a learned potential's proposal. Each element's binding energies are tied to one measured line, so the functionals' agreement on their size shows little, and it's their changes between members that test them. The runs have a frozen core, and on our test molecules r²SCAN's 2p shifts of Al, Si, P and S were on average 6 to 7% larger than all-electron PySCF's, by up to 0.6 eV, and some metals' were off by as large a share or more. A small shift whose initial- and final-state parts nearly cancel can be off by a larger one. A member with unlike atoms of an element gives the sort that its note names. Unless the quantity names an element, that atom can be of another element from one member to the next, as the one that binds comes first. Outside metals each face has its own zero, its vacuum level, so a change of binding energy between faces includes that of their potentials, and spectra wouldn't show it as it stands. Members can differ in their site and coverage, and their own records have the known errors."], "members": [{"member": "bare Ru(0001)", "note": "1s of C in C6H13S, bonded to 2 H, C and S; its sort is unchecked against measurements", "r²SCAN": 284.87, "RPBE": 284.86, "PBEsol": 284.89}, {"member": "bare Mo(110)", "note": "1s of C in C6H13S, bonded to 2 H, C and S; its sort is unchecked against measurements", "r²SCAN": 284.96, "RPBE": 284.93, "PBEsol": 284.97}, {"member": "Mo(110), with half a layer of O in threefold hollows (2×1)", "note": "1s of C in C6H13S, bonded to 2 H, C and S; its sort is unchecked against measurements", "r²SCAN": 284.56, "RPBE": 284.57, "PBEsol": 284.61}, {"member": "bare W(110)", "note": "1s of C in C6H13S, bonded to 2 H, C and S; its sort is unchecked against measurements", "r²SCAN": 284.87, "RPBE": 284.86, "PBEsol": 284.92}], "agreement": {"margin": 0.1, "all methods": {"on_each_member's_sign": {"agree": 4, "disagree": 0}, "on_each_pair's_order": {"agree": 3, "disagree": 0, "too_close_to_tell": 3}}, "RPBE against r²SCAN": {"on_each_member's_sign": {"agree": 4, "disagree": 0}, "on_each_pair's_order": {"agree": 3, "disagree": 0, "too_close_to_tell": 3}, "mean_difference": -0.01, "mean_absolute_difference_as_percent_of_the_mean_size": 0.0, "mean_absolute_difference_in_changes_between_members_as_percent_of_their_mean_size": 10.0}, "PBEsol against r²SCAN": {"on_each_member's_sign": {"agree": 4, "disagree": 0}, "on_each_pair's_order": {"agree": 3, "disagree": 0, "too_close_to_tell": 3}, "mean_difference": 0.0325, "mean_absolute_difference_as_percent_of_the_mean_size": 0.0, "mean_absolute_difference_in_changes_between_members_as_percent_of_their_mean_size": 12.5}}}, {"quantity": "shift from the substrate's own line, of a surface atom that the species has changed, in eV", "methods_and_checks": ["Plane-wave PAW DFT in VASP 6.6.1, as the difference of total energies with and without a core hole, corrected on a surface for the hole's periodic images. Each functional takes the same structure, which r²SCAN+rVV10 in our DFT code relaxed, mostly from a learned potential's proposal. Each element's binding energies are tied to one measured line, so the functionals' agreement on their size shows little, and it's their changes between members that test them. The runs have a frozen core, and on our test molecules r²SCAN's 2p shifts of Al, Si, P and S were on average 6 to 7% larger than all-electron PySCF's, by up to 0.6 eV, and some metals' were off by as large a share or more. A small shift whose initial- and final-state parts nearly cancel can be off by a larger one. A member with unlike atoms of an element gives the sort that its note names. Unless the quantity names an element, that atom can be of another element from one member to the next, as the one that binds comes first. Outside metals each face has its own zero, its vacuum level, so a change of binding energy between faces includes that of their potentials, and spectra wouldn't show it as it stands. Members can differ in their site and coverage, and their own records have the known errors."], "members": [{"member": "bare Ru(0001)", "note": "3d5/2 of surface Ru bonded to 9 Ru, and to S of the species; its sort is unchecked against measurements", "r²SCAN": -0.29, "RPBE": -0.28, "PBEsol": -0.26}, {"member": "bare Mo(110)", "note": "3d5/2 of surface Mo bonded to 10 Mo, and to S of the species; its sort is unchecked against measurements", "r²SCAN": -0.17, "RPBE": -0.19, "PBEsol": -0.19}, {"member": "Mo(110), with half a layer of O in threefold hollows (2×1)", "note": "3d5/2 of surface Mo bonded to O and 10 Mo, and to S of the species; its sort is unchecked against measurements", "r²SCAN": 0.22, "RPBE": 0.17, "PBEsol": 0.16}, {"member": "bare W(110)", "note": "4f7/2 of surface W bonded to 10 W, and to S of the species; its sort is unchecked against measurements", "r²SCAN": -0.23, "RPBE": -0.22, "PBEsol": -0.21}], "agreement": {"margin": 0.1, "all methods": {"on_each_member's_sign": {"agree": 4, "disagree": 0}, "on_each_pair's_order": {"agree": 3, "disagree": 0, "too_close_to_tell": 3}}, "RPBE against r²SCAN": {"on_each_member's_sign": {"agree": 4, "disagree": 0}, "on_each_pair's_order": {"agree": 3, "disagree": 0, "too_close_to_tell": 3}, "mean_difference": -0.0125, "mean_absolute_difference_as_percent_of_the_mean_size": 9.9, "mean_absolute_difference_in_changes_between_members_as_percent_of_their_mean_size": 13.2}, "PBEsol against r²SCAN": {"on_each_member's_sign": {"agree": 4, "disagree": 0}, "on_each_pair's_order": {"agree": 3, "disagree": 0, "too_close_to_tell": 3}, "mean_difference": -0.0075, "mean_absolute_difference_as_percent_of_the_mean_size": 14.3, "mean_absolute_difference_in_changes_between_members_as_percent_of_their_mean_size": 19.5}}}]}